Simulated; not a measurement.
{"formula": "LaAg3(CN)6·3H2O", "space_group": "P6_3/mcm", "property": "lattice thermal conductivity", "of": {"temperature_K": 300}, "method": {"name": "the phonons' Boltzmann equation with three-phonon, four-phonon and isotope scattering, and wave-like tunnelling between branches, on forces from r²SCAN+rVV10", "program": "The DFT code, phono3py 4.13 and FourPhonon 1.3, with our own scripts for the force constants", "known_error": "In our tests near 300 K, some in PBEsol, crystals that were too anharmonic for this method or had imaginary modes came out at 0.3 to 4 times the measured value."}, "notes": ["Wavevectors q are in the reciprocal axes of the conventional cell.", "The remaining notes are on the crystal's structure and ground state.", "r²SCAN+rVV10 puts Cu's and Ag's filled d levels too high, so such a compound's gap is typically 0.6 to 1.1 eV too narrow, and can close."], "caution": "Some of these results are doubtful; see the notes after them.", "structure": {"cell": {"a": 6.389, "c": 19.421}, "sites": [["Ag", "6f", 0.5, 0, 0], ["La", "2a", 0, 0, 0.25], ["C", "12k", 0.3563, 0, 0.0939], ["O", "6g", 0.6112, 0, 0.25], ["N", "12k", 0.279, 0, 0.148], ["H", "12k", 0.4797, 0, 0.7098]], "relaxed_in": "r²SCAN+rVV10", "starting_structure": "a measured one from the Crystallography Open Database"}, "values": {"conductivity_W_per_m_K": null}, "ground_state": {"method": "r²SCAN+rVV10", "program": "dft", "energy_above_hull_meV_per_atom": 321, "magnetic_order": "none"}, "notes_on_the_results": {"notes": ["The conductivity isn't settled, since the calculation gives its phonons a mean width of 59.3% of their frequencies, counting none as over 100%, which is too wide for the method, whose limit is 8%. That width may be the method's error, since the crystal has stiff bonds, with phonons up to 3657 cm⁻¹, and where such bonds swing, as in a molecular ion, this method can overstate four-phonon scattering. Without four-phonon scattering, whose calculated rates are unsure once they are so high, the mean width would be 5.7%. The fitted force constants give no imaginary phonon.", "The solution itself came to 1.03 W/(m K), as a mean over directions. That and the figures below may be far off, and count as no values. In our tests, crystals that were too anharmonic mostly came out at 0.4 to 0.9 times their measured conductivities, but CuI at 4 times. The force constants were fitted to the forces in 28 randomly displaced supercells, with Born charges found by perturbation theory with r²SCAN.", "By direction, the solution came to 0.54 W/(m K) in the plane of a and b, and 2.01 along c.", "The heat capacity is 2.08 MJ/(m³ K). In displacements as large as classical thermal motion's, the cubic forces are 19% of the harmonic ones. The strongest bonds set that figure, which says little of a loosely held atom. Over all the modes, most of which carry little heat, the phonons' widths are on average 59.3% of their frequencies, and would be 5.7% without four-phonon scattering. Four-phonon collisions make 72% of the scattering of those that carry the heat.", "Half of the heat is carried by phonons below 50 cm⁻¹, and nine tenths below 174, in a spectrum that reaches 3657 and whose widest gap runs from 2214 to 3559. Half is carried by free paths of over 0.47 nm, in modes that hold 2.4% of the heat capacity. Half is carried by phonons that are faster than 1.4 km/s, and half by those that live longer than 0.40 ps. These medians follow whichever modes still carry the heat, so more scattering can raise them. Those figures are of the mean over directions. In the worst one, half of the heat is carried by modes that hold 1.7% of the heat capacity, and the carriers' velocities have a median component that way of 0.77 km/s, and their lifetimes a median of 0.39 ps. In the best, those are 0.82%, 1.8 km/s and 0.40 ps.", "By frequency, in steps of 20 cm⁻¹ from zero, the shares of the heat are 15, 19, 24, 12, 6, 6, 2, 4, 3 and 5%, with 4% above 200. By branch, counted from the lowest at each wavevector, the first 6 carry 11, 15, 3, 4, 2 and 2%, and the other 144 together 65%.", "These are the 8 modes with the largest shares of the heat on this mesh of 75 wavevectors, each with its number of equivalent wavevectors, its frequency, speed and lifetime, and their joint share: branch 11 at q = (0, 0, 1/3), ×2, 49 cm⁻¹, 5.3 km/s, 1.1 ps, 7.3%; branch 1 at q = (0, 0, 1/3), ×2, 13 cm⁻¹, 2.0 km/s, 7.4 ps, 6.2%; branch 2 at q = (0, 0, 1/3), ×2, 13 cm⁻¹, 2.0 km/s, 7.4 ps, 6.2%; branch 15 at q = (2/5, 1/5, 1/3), ×12, 59 cm⁻¹, 2.7 km/s, 0.40 ps, 4.3%; branch 2 at q = (1/5, 0, 0), ×6, 26 cm⁻¹, 1.6 km/s, 0.96 ps, 3.9%; branch 2 at q = (1/5, 0, 1/3), ×12, 22 cm⁻¹, 1.1 km/s, 1.0 ps, 3.4%; branch 1 at q = (1/5, 0, 0), ×6, 19 cm⁻¹, 1.4 km/s, 0.84 ps, 2.6%; branch 9 at q = (1/5, 0, 1/3), ×12, 46 cm⁻¹, 1.8 km/s, 0.46 ps, 2.2%. The modes nearest Γ also stand for the longer waves that the mesh misses, so their shares, and those of the lowest frequencies, depend on the mesh. The four-phonon rates are sampled at random, so the lifetime and share of a mode that is scattered mostly that way can be far off.", "It would be 35% higher without four-phonon scattering, 1% higher with one isotope of each element, and the same by relaxation times. Tunnelling between modes gives 93% of it, or 0.96 W/(m K), which is left out of the shares of the heat above. In grains of 100 nm, whose walls scatter every phonon, it is 1.03 W/(m K), or 100% as much. That includes 0.96 W/(m K) of tunnelling, which was calculated again with the walls' scattering added to the modes' widths. Of the heat in those grains, tunnelling aside, half is carried below 52 cm⁻¹ and nine tenths below 176, and the lowest three branches carry 27%. With tunnelling, the conductivity within such a grain is 0.53 W/(m K) along a, 0.53 along b and 2.01 along c. Tunnelling isn't calculated again for the mean values without four-phonon scattering and with one isotope of each element, but is held at 0.96 W/(m K).", "By the fitted force constants, the lowest optical mode at Γ is 27 cm⁻¹, moving the atoms mostly perpendicular to c, with 93% of its kinetic energy on Ag; and the lowest mode of the waves that double the cell, at A, is 18 cm⁻¹, moving the atoms mostly perpendicular to c, with 59% of its kinetic energy on Ag, 15% on La, 11% on N and 10% on C. Under 40 cm⁻¹ the fit can be off by tens of cm⁻¹, and can hide a weak instability. A mode can be low because its atoms are heavy, so these shares needn't show which atom is held most loosely.", "At 300 K its phonons are strongly damped. Heat then also shifts their frequencies, which is left out, and can change the value by a third or more. The widths and the four-phonon share may be too high, and the conductivity too low, since the crystal has stiff bonds, with phonons up to 3657 cm⁻¹, and where such bonds swing, as in a molecular ion, this method can overstate four-phonon scattering. Hydrogen's zero-point motion is large, and its effect on the force constants is left out. In our test, r²SCAN gave LiH 1.5 times its measured conductivity, and NaH 3 times a pressed pellet's.", "A separate calculation of its harmonic spectrum, by frozen waves, found no imaginary mode at its own wavevectors.", "The remaining notes are on the crystal's structure and ground state.", "Its volume ends 7% smaller than in the measured structure from which it began."]}, "run_times": {"this_property": ["Drawing of randomly displaced supercells: 4 s on 4 vCPUs (AMD EPYC).", "r²SCAN+rVV10 single point, 32 runs: from 15 s (150 atoms, 2 k-points) to 58 s (250 atoms, 2 k-points) on 16 vCPUs, summing to 14 min.", "r²SCAN DFPT permittivity and Born charges with their ground state (50 atoms, 50 k-points, further k-points of its own for the field's response): 56 s on 16 vCPUs (AMD EPYC).", "phono3py and FourPhonon, phonon Boltzmann transport with three-phonon scattering and randomly sampled four-phonon processes, after a fit of force constants to given forces (50 atoms, 75 three-phonon q-points): 9.2 min on 16 vCPUs (AMD EPYC).", "Together these used 6.5 vCPU-hours."]}}